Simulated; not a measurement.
{"formula": "Bi2O3", "space_group": "P2_1/c", "property": "surface energy and band edges", "of": {"face": "(0 1 0)", "termination": "O, with Bi at 0.12 Å beneath it as cut"}, "method": {"name": "r²SCAN on a slab, with HSE06 for the band edges that are marked so", "program": "dft", "known_error": "In our tests on ten faces, ionisation energies were on average 0.4 eV off in HSE06 and 0.8 in r²SCAN, and up to 1.1 and 1.7 too low (MgO), and seven faces' affinities 0.3 and 0.4 eV off on average, and up to 0.9 and 1.2; the surface energy is untested."}, "notes": ["The cut breaks 9.8 Bi–O (2.59 to 2.64 Å) bonds per nm², for the two new faces together.", "The slab is bare and stoichiometric. A learned potential (PET-OMat) chose its cut and starting positions, from which r²SCAN relaxed it, with its middle held. A reconstruction may have been missed.", "The remaining notes are on the crystal's structure and ground state.", "With spin–orbit coupling a gap in r²SCAN is usually too narrow, so it needn't be nearer the real one than the gap without."], "structure": {"cell": {"a": 5.87, "b": 8.222, "c": 7.514, "beta": 112.94}, "sites": [["Bi", "4e", 0.0239, 0.1821, 0.3623], ["Bi", "4e", 0.4589, 0.5419, 0.723], ["O", "4e", 0.232, 0.5288, 0.9911], ["O", "4e", 0.2652, 0.5478, 0.3731], ["O", "4e", 0.277, 0.1963, 0.2084]], "relaxed_in": "r²SCAN", "starting_structure": "a measured one from the Crystallography Open Database", "slab": {"atoms": 60, "thickness_A": 24.7, "surface_cell": {"a": 5.87, "b": 7.51, "gamma": 112.9}}}, "values": {"surface_energy_J_per_m2": 0.29, "ionisation_energy_eV": 5.26, "electron_affinity_eV": 2.5, "ionisation_energy_hse06_eV": 5.67, "electron_affinity_hse06_eV": 2.3, "gap_at_face_eV": 2.76, "tensile_surface_stress_averaged_over_directions_N_per_m": 0.5, "outer_atoms_move_out_from_slab_middle_A": {"O": -0.06}}, "ground_state": {"method": "r²SCAN", "program": "dft", "energy_above_hull_meV_per_atom": 0, "magnetic_order": "none"}, "notes_on_the_results": {"notes": ["The values leave out spin–orbit coupling, which takes the crystal's gap from 2.76 to 2.48 eV, and can move both band edges.", "The remaining notes are on the crystal's structure and ground state.", "Without spin–orbit coupling, a wide gap in r²SCAN of an oxide of Bi is typically within about 10% of the measured edge of absorption."]}, "run_times": {"this_property": ["The learned potential PET-OMat, first guess at the structure, which DFT may not use (20 atoms): 11 s on 4 vCPUs (AMD EPYC).", "The learned potential PET-OMat, screening and relaxations of candidate slabs, 4 runs: from 1.7 min (at most 128 atoms, 1 face) to 6.8 min (at most 128 atoms, 16 faces) on 16 vCPUs (AMD EPYC), summing to 14 min.", "r²SCAN relaxation in a fixed cell, 6 runs (cell with vacuum): from 3.1 min (40 atoms, 9 k-points, 6 steps) to 15 min (100 atoms, 6 k-points, 7 steps) on 16 vCPUs, summing to 43 min.", "r²SCAN single point, 7 runs (cell with vacuum): from 34 s (40 atoms, 9 k-points) to 2.4 min (100 atoms, 6 k-points) on 16 vCPUs, summing to 7.4 min.", "r²SCAN single point, 5 runs: from 17 s (20 atoms, 36 k-points) to 69 s (40 atoms, 6 k-points, cell with vacuum) on 4 vCPUs (Intel Xeon), summing to 3.5 min.", "r²SCAN single point with band energies, 3 runs (cell with vacuum): from 6.0 min (60 atoms, 9 k-points, bands at 16 k-points) to 11 min (100 atoms, 6 k-points, bands at 17 k-points) on 16 vCPUs, summing to 25 min.", "r²SCAN single point with band energies, 2 runs (20 atoms, bands at 1 k-point): 19 s (24 k-points) and 33 s (36 k-points) on 4 vCPUs (Intel Xeon).", "HSE06 single point with band energies (20 atoms, 36 k-points, bands at 4 k-points): 4.2 min on 16 vCPUs (Intel Xeon).", "HSE06 single point, 3 runs (cell with vacuum): from 10 min (40 atoms, 6 k-points) to 3.1 h (60 atoms, 4 k-points) on 16 vCPUs, summing to 3.6 h.", "Together these used 84 vCPU-hours.", "These runs were for 3 cuts of its faces together."]}}